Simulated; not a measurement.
{"formula": "Ca2PdGe3", "space_group": "P6/mmm", "property": "surface energy and work function", "of": {"face": "(1 1 -2 0)", "terminations": ["CaPdGe, with CaGe2 at 2.12 Å beneath it as cut", "CaGe2, with CaPdGe at 2.12 Å beneath it as cut"]}, "method": {"name": "r²SCAN on a slab", "program": "dft", "known_error": "In our r²SCAN tests, work functions were 0.2 eV too low on average and up to 0.7 (37 faces of 16 crystals), and five elements' mean surface energies within 21% of measurement; compounds' are untested."}, "notes": ["The surface stress is rough: in our test on one face of a metal, it went from 0.8 to 1.9 N/m with the mesh and the thickness.", "The cut breaks 19.4 Ca–Ge (3.23 Å), 6.5 Ca–Pd (3.23 Å), 3.2 Ge–Ge (2.45 Å) and 3.2 Pd–Ge (2.45 Å) bonds per nm², for the two new faces together.", "The slab's two sides differ, so its energy and stress are their means, and any pair of numbers is in the order of the terminations.", "The slab is bare and stoichiometric. A learned potential (PET-OMat) chose its cut and starting positions, from which r²SCAN relaxed it, with its middle held. A reconstruction may have been missed, and no other thickness was tried."], "values": {"mean_surface_energy_J_per_m2": 1.13, "work_function_eV": [3.76, 4.07], "mean_tensile_surface_stress_averaged_over_directions_N_per_m": 0.7, "outer_atoms_move_out_from_slab_middle_A": [{"Pd": -0.24, "Ge": 0.14, "Ca": {"least": -0.27, "greatest": 0.08}}, {"Ge": {"least": -0.07, "greatest": 0.12}, "Ca": -0.12}]}, "structure": {"cell": {"a": 8.489, "c": 4.2}, "sites": [["Ca", "1a", 0, 0, 0], ["Ca", "3f", 0.5, 0, 0], ["Pd", "2d", "1/3", "2/3", 0.5], ["Ge", "6m", 0.1665, 0.333, 0.5]], "relaxed_in": "r²SCAN", "starting_structure": "a calculated one from the Open Quantum Materials Database", "slab": {"atoms": 36, "thickness_A": 12.7, "surface_cell": {"a": 4.2, "b": 14.7, "gamma": 90.0}}}, "ground_state": {"method": "r²SCAN", "program": "dft", "energy_above_hull_meV_per_atom": 0, "magnetic_order": "none"}, "notes_on_the_results": {"notes": ["Another cut of this face gives 1.23 J/m²."]}, "run_times": {"this_property": ["The learned potential PET-OMat, first guess at the structure, which DFT may not use (12 atoms): 10 s on 4 vCPUs (AMD EPYC).", "The learned potential PET-OMat, screening and relaxations of candidate slabs, 3 runs (at most 112 atoms): from 1.8 min (1 face) to 4.0 min (10 faces) on 16 vCPUs (AMD EPYC), summing to 7.7 min.", "r²SCAN relaxation in a fixed cell, 6 runs (cell with vacuum): from 39 s (24 atoms, 45 k-points, 4 steps) to 4.9 min (72 atoms, 15 k-points, 7 steps) on 16 vCPUs (AMD EPYC), summing to 11 min.", "r²SCAN single point, 11 runs: from 26 s (12 atoms, 832 k-points) to 4.8 min (72 atoms, 28 k-points, cell with vacuum) on 16 vCPUs (AMD EPYC), summing to 14 min.", "Together these used 8.7 vCPU-hours.", "These runs were for 6 cuts of its faces together."]}}